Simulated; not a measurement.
{"formula": "CoN", "space_group": "F-43m", "property": "phonon spectrum", "method": {"name": "harmonic phonons by finite displacements in r²SCAN", "program": "The DFT code for the forces and phonopy 4.13 for the dynamical matrices, with our own scripts for the force constants, their interpolation and the sums", "known_error": "In our tests on crystals that r²SCAN makes magnetic metals, the highest optical frequency at Γ, without any longitudinal shift, was typically 4% from the measured one and at worst 19% (12 crystals), but it gave a stable ferromagnet (hcp Co) a large imaginary mode in two programs. Those tests had phonopy's usual interpolation, and not this one, which hasn't been tested against measurement. It's least sure for the softest sound waves, which it can make too stiff or too soft, and so for the displacements, above all in layers, chains or molecules."}, "notes": ["The force constants are from frozen waves at 13 distinct wavevectors, on a superlattice that is at least 11 Å across.", "Its magnetic state has less symmetry than its space group, as has any distortion that comes with it, which can split modes, and where it makes two kinds of one named point, the softer is listed.", "The electrons are smeared by 0.15 eV, which weakens any anomaly that comes from the Fermi surface.", "The sums over the modes are given whether or not the crystal survives to each temperature, and leave out anharmonicity, thermal expansion, the electrons' part and the spins' part.", "The k-points can move a metal's low modes far: in our tests a denser mesh raised one by half in one metal, and made a large imaginary one real in another.", "The spectrum is that of this magnetic state, and weak moments that the real metal lacks could hide an instability.", "An instability that the Fermi surface causes between the calculated wavevectors could be missed, as could a weak one to a uniform strain.", "The Debye temperature is that of a Debye spectrum with the same mean frequency, and can lie far from the usual one, which rests on the sound waves.", "The remaining notes are on the crystal's structure and ground state.", "r²SCAN can give a metal moments that are too large, or that the real one lacks, and can choose the wrong order.", "r²SCAN puts the magnetic metals Cr, Fe and Co too low in energy beside many of their compounds, so this crystal's energy above the hull may be too high."], "caution": "The crystal's structure or ground state is in some doubt; see the notes after the results.", "values": {"has_imaginary_modes": false, "highest_frequency_cm-1": 635, "optical_frequencies_at_gamma_cm-1": [600, 600, 633], "frequencies_at_zone_boundary_cm-1": {"L": [137, 140, 254, 554, 572, 594], "X": [142, 142, 272, 549, 549, 615]}, "dispersion_cm-1": {"(ζ, 0, 0)": {"ζ = 0": [0, 0, 0, 600, 600, 633], "ζ = 1/4*": [67, 69, 124, 594, 598, 635], "ζ = 1/2": [117, 126, 210, 573, 576, 621], "ζ = 3/4*": [142, 150, 238, 526, 527, 581], "ζ = 1": [149, 161, 239, 497, 499, 558]}, "(ζ, ζ, 0)": {"ζ = 0": [0, 0, 0, 600, 600, 633], "ζ = 1/4*": [72, 91, 174, 581, 594, 634], "ζ = 1/2": [125, 133, 268, 545, 570, 606], "ζ = 3/4*": [144, 159, 286, 528, 559, 605], "ζ = 1": [142, 142, 272, 549, 549, 615]}, "(ζ, ζ, ζ)": {"ζ = 0": [0, 0, 0, 600, 600, 633], "ζ = 1/8*": [48, 49, 110, 595, 600, 627], "ζ = 1/4": [89, 96, 197, 574, 590, 614], "ζ = 3/8*": [124, 127, 244, 557, 577, 599], "ζ = 1/2": [137, 140, 254, 554, 572, 594]}}, "density_of_states": {"bin_width_cm-1": 40, "percent_of_modes": [0, 1, 10, 19, 4, 2, 11, 2, 0, 0, 0, 0, 5, 18, 22, 6]}, "mean_frequency_cm-1": 367, "mean_frequency_by_element_cm-1": {"Co": 223, "N": 512}, "debye_temperature_of_the_mean_frequency_K": 704, "widest_gap_cm-1": 189, "branch_groups": [{"branches": 3, "range_cm-1": [0, 293], "kinetic_energy_percent": {"Co": 88, "N": 12}}, {"branches": 3, "range_cm-1": [482, 635], "kinetic_energy_percent": {"N": 88, "Co": 12}}], "zero_point_energy_meV_per_atom": 68.3, "vibrational_free_energy_meV_per_atom": {"50 K": 68, "100 K": 66, "200 K": 57, "298 K": 40, "600 K": -46, "1000 K": -215}, "vibrational_entropy_J_per_K_mol_atoms": {"50 K": 1.3, "100 K": 5.2, "200 K": 12.9, "298 K": 19.6, "600 K": 34.4, "1000 K": 46.5}, "isochoric_heat_capacity_J_per_K_mol_atoms": {"50 K": 3.3, "100 K": 8.1, "200 K": 14.6, "298 K": 18.7, "600 K": 23.0, "1000 K": 24.2}, "isochoric_specific_heat_at_298_K_J_per_g_K": 0.512, "mean_on_site_force_constant_N_per_m": {"Co": 246, "N": 233}, "rms_displacement_along_one_axis_at_298_K_Å": {"Co": 0.078, "N": 0.083}, "rms_displacement_along_one_axis_at_0_K_Å": {"Co": 0.042, "N": 0.055}}, "structure": {"cell": {"a": 4.252}, "sites": [["Co", "4a", 0, 0, 0], ["N", "4c", 0.25, 0.25, 0.25]], "relaxed_in": "r²SCAN", "starting_structure": "a calculated one from the Materials Project"}, "ground_state": {"method": "r²SCAN", "program": "dft", "energy_above_hull_meV_per_atom": 119, "magnetic_order": "antiferromagnetic"}, "notes_on_the_results": {"notes": ["For the interpolation, each force constant is shared among its pair's periodic images, with weights that fall as the seventh power of their distance, and the shares are then adjusted to meet Born and Huang's conditions of rotational invariance and zero stress. That leaves the modes at the superlattice's own wavevectors as they were calculated.", "The zone's boundary is listed only where a wave doubles the cell. The softest mode there has 84% of its kinetic energy on Co and 16% on N, and moves the atoms mostly across the wavevector. Co moves furthest.", "The forces are those of its calculated antiferromagnetic order at 0 K.", "The dispersion's lines are in the reciprocal axes of the conventional cell, and run from Γ up to the wave that doubles the primitive cell. A point with * is interpolated, which is least sure for the lowest branches, and can make a real mode imaginary, or an imaginary one real. The moments make some equivalent directions unlike. Each line is only one of those, and its indices don't say which.", "The remaining notes are on the crystal's structure and ground state.", "In its magnetic order, a distortion strains the crystal by up to 1.9%, which is averaged out in the structure that is given."]}, "run_times": {"this_property": ["r²SCAN single point (4 atoms, 6,144 k-points, spin-polarised): 38 s on 4 vCPUs (AMD EPYC).", "r²SCAN single point, 36 runs (spin-polarised): from 25 s (4 atoms, 6,144 k-points) to 6.4 min (16 atoms, 1,536 k-points) on 16 vCPUs, summing to 84 min.", "phonopy, phonon spectrum and thermal properties from given force constants (2 atoms): 2 s on 4 vCPUs (Intel Xeon).", "phonopy, phonon spectrum and thermal properties from given force constants (2 atoms): 2 s on 1 vCPU (Intel Xeon).", "phonopy, phonon density of states from given force constants (2 atoms): 1 s on 1 vCPU (Intel Xeon).", "phonopy, phonon dispersion from given force constants (2 atoms): 1 s on 1 vCPU (Intel Xeon).", "Together these used 23 vCPU-hours."]}}